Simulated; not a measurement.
{"formula": "CdRu2O6", "space_group": "P-31m", "property": "magnetic ground state among collinear orders", "method": {"name": "r²SCAN", "program": "dft", "known_error": "On insulators without a U in our tests, it told rightly whether a magnet has a net moment or is an antiferromagnet in 124 of 135, missed measured ordered moments by 0.4 μB on average, and gave an order to 9 of 22 that really have none. Its competing phases and elements may have used any of our builds. Put on one zero, their energies agreed within 0.13 meV per atom in nine of ten, but about one magnetic run in fifty ended in another state."}, "notes": ["The moments are spins alone, and a site's is that within a sphere whose radius is about 0.4 of its atom's shortest bond. That holds only a third to three quarters of a 4d or 5d ion's spin."], "caution": "Some of these results are doubtful; see the notes after them.", "values": {"magnetic_order": "antiferromagnetic", "kind_of_order_is_decided_in_this_method": true, "net_moment_μB_per_formula_unit": 0.0, "site_moments_μB": {"Ru": [1.43, -1.43]}, "list_of_orders": [{"order": "spins opposed in all of the Ru–Ru pairs at 2.96 Å and none at 4.81 Å", "energy_meV_per_magnetic_atom": -75}, {"order": "the ground state's order (spins opposed in all of the Ru–Ru pairs at 2.96 Å and all at 4.81 Å)", "energy_meV_per_magnetic_atom": -75}, {"order": "spins opposed in 2/3 of the Ru–Ru pairs at 2.96 Å and all at 4.81 Å", "energy_meV_per_magnetic_atom": -62}, {"order": "spins opposed in 2/3 of the Ru–Ru pairs at 2.96 Å and none at 4.81 Å", "energy_meV_per_magnetic_atom": -61}, {"order": "parallel spins", "energy_meV_per_magnetic_atom": 0}]}, "structure": {"cell": {"a": 5.164, "c": 4.713}, "sites": [["Cd", "1a", 0, 0, 0], ["Ru", "2d", "1/3", "2/3", 0.5], ["O", "6k", 0.3684, 0, 0.2788]], "relaxed_in": "r²SCAN", "starting_structure": "a calculated one from the Alexandria database"}, "ground_state": {"method": "r²SCAN", "program": "dft", "energy_above_hull_meV_per_atom": 5}, "notes_on_the_results": {"notes": ["By their coarse meshes of k-points, the list's energies can be several meV off.", "Spins are opposed in all of the Ru–Ru pairs at 2.98 Å.", "This is the lowest state found from nine collinear starts. The list's distances and energies, per Ru, are from rougher runs with fewer k-points, on the structure relaxed from parallel spins. With the two compared states relaxed and with the full k-points, this state lies 99 meV per Ru below parallel spins. The order that is lowest in the list has no final run to set against this one, so the pattern of the opposed spins is in doubt. The list leaves out further states, from −56 up.", "Without a U, the gap in r²SCAN of a compound with moments on an open d shell can be several times too narrow.", "The ground state leaves out spin–orbit coupling, which is strong on Ru, and can change or remove the moments, and with them the order and any gap."]}}